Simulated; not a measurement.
{"formula": "Na4Sn3F10", "space_group": "C2/c", "property": "effective masses", "method": {"name": "r²SCAN without spin–orbit coupling or phonons, as the bare bands' conductivity masses, averaged over each edge's carriers at 300 K", "program": "The DFT code and BoltzTraP2 26.3.1", "known_error": "We have no test on bands as narrow as its holes', whose masses depend strongly on the functional, and whose real carriers often hop as small polarons, while in our tests the electrons' masses of 12 semiconductors were 8% off HSE06's."}, "notes": ["A carrier's mass is the harmonic mean over directions.", "The distance to the next band is the least at one k-point, among the states within 0.1 eV of the edge.", "Coordinates of k are in the reciprocal axes of the conventional cell.", "The remaining notes are on the crystal's structure and ground state.", "The gap of a halide in r²SCAN is typically 25 to 35% too narrow, by our tests."], "caution": "The crystal's structure or ground state is in some doubt; see the notes after the results.", "structure": {"cell": {"a": 12.001, "b": 18.049, "c": 5.403, "beta": 91.77}, "sites": [["Na", "4e", 0, 0.0471, 0.25], ["Na", "4e", 0, 0.8442, 0.25], ["Na", "8f", 0.1713, 0.2291, 0.2498], ["Sn", "4e", 0, 0.657, 0.25], ["Sn", "8f", 0.2488, 0.0809, 0.8347], ["F", "8f", 0.036, 0.2587, 0.515], ["F", "8f", 0.1045, 0.0491, 0.614], ["F", "8f", 0.122, 0.122, 0.0499], ["F", "8f", 0.1693, 0.3195, 0.9349], ["F", "8f", 0.2328, 0.1703, 0.6075]], "relaxed_in": "r²SCAN", "starting_structure": "a measured one from the Crystallography Open Database"}, "values": {"electron_mass_mₑ": 2.5, "electron_masses_by_direction_mₑ": {"at 14° from c": 1.3, "at 14° from the normal to the bc plane": 4.5, "along b": 5.4}, "electron_density_of_states_mass_mₑ": 3.7, "effective_density_of_conduction_states_at_300_K_per_cm3": 1.8e+20, "conduction_bottom_at": "near k = (0.56, 0, 0.45)", "distance_to_the_next_conduction_band_eV": 0.0, "hole_mass_mₑ": 3.5, "hole_masses_by_direction_mₑ": {"along c": 1.2, "normal to the bc plane": 38, "along b": 42}, "hole_density_of_states_mass_mₑ": 5.5, "effective_density_of_valence_states_at_300_K_per_cm3": 3.2e+20, "valence_top_at": "near k = (0.65, 0, 0)", "distance_to_the_next_valence_band_eV": 0.13}, "ground_state": {"method": "r²SCAN", "program": "dft", "energy_above_hull_meV_per_atom": 0, "magnetic_order": "none"}, "notes_on_the_results": {"notes": ["The remaining notes are on the crystal's structure and ground state.", "Its volume ends 5% smaller than in the measured structure from which it began, which is beyond the usual error."]}, "run_times": {"this_property": ["r²SCAN single point with band energies, 5 runs (34 atoms, 20 k-points): from 9 s (bands at 33 k-points) to 65 s (bands at 320 k-points) on 16 vCPUs (AMD EPYC), summing to 4.0 min.", "r²SCAN single point with band energies (34 atoms, 20 k-points, bands at 2 k-points): 20 s on 4 vCPUs (AMD EPYC).", "BoltzTraP2, band interpolation and Boltzmann transport (34 atoms, 5 bands, 482 irreducible k-points): 3 s on 4 vCPUs (Intel Xeon).", "Together these used 65 vCPU-minutes."]}}